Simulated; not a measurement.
{"material": "amorphous SiO₂/largely crystalline HfO₂ with an oxide layer of 75% Sn and 25% Sr", "family": "dipole layers between amorphous silica and largely crystalline hafnia", "design": {"dopant": "Sr", "codopant": "Sn", "share": 75}, "added_cations_1e14_per_cm2": {"Sn": 5.44, "Sr": 1.81}, "method": "Learned potentials made this structure. NEP89 quenched the two films, and PET-MAD relaxed them, and then, with every mass set to 25 u, melted the middle of the stack at 5000 K, held it at 3200 K for 4.5 ps, cooled it to 1400 K in 9 ps and then to 100 K, and relaxed it. r²SCAN at 500 eV (PAW, Γ point, dipole correction) then relaxed it for up to 12 steps, towards 0.12 eV/Å. Atoms tagged 0 stayed where the potentials put them, and those tagged 2 moved as one body. The undoped stacks' and crystalline oxides' values were calculated beforehand in the DFT code, with the same PAW files. A threshold shift is the vacuum step of a blank, which is the same stack with a layer of HfO₂, less this stack's.", "check_against_measurements": "This method missed its check: for six elements, differences between mean shifts were 0.32 V off, where 0.25 was allowed and predicting no change gives 0.44. That supports a large change's direction, and not its size. The other quantities are unchecked. No measured shift was compared for Sn. Measured with Sr alone, in other stacks: the most negative of five caps of unknown dose (Kirsch et al., Applied Physics Letters, 2008), whose shifts were 0.25 to 0.6 V in size (Sivasubramani et al., VLSI Symposium 2007).", "limits": "There is no silicon channel, gate metal or fixed charge, and the layer was put at the interface by hand. The potentials have no explicit long-range electrostatics. PET-MAD's energies favour large dipoles more than r²SCAN's do, so it probably exaggerates differences between layers. The slab's free faces can set its gap. The melt's height is fixed by an assumed volume for each oxide, which the added thickness mostly repeats.", "note": "This is one small glass. Its step scatters from glass to glass by 0.6 to 1.2 V, depending on the layer, so only the mean of many is a prediction. A state's shares are as the DFT code divides it among the atoms, and another division would give other shares.", "zero_of_the_shifts": "The blank only adds HfO₂ to HfO₂, which should shift nothing, yet its vacuum step lies 0.26 ± 0.05 V from that of the stack with no layer, for an unknown cause. So the zero of these shifts is unsure by about that much, and those from the blank were mostly more negative than the measured ones.", "threshold_shift_of_all_cells_V": {"mean": -0.288, "standard_error": 0.073, "cells": 123, "mean_from_the_stack_with_no_layer": -0.022}, "r2SCAN": {"vacuum_step_hafnia_less_silica_eV": -0.209, "slab_gap_eV": 2.131, "highest_filled_state_shares": {"O": 0.96, "Si": 0.0, "Hf": 0.04, "Sr": 0.0, "Sn": 0.0}, "lowest_empty_state_shares": {"O": 0.59, "Si": 0.05, "Hf": 0.02, "Sr": 0.01, "Sn": 0.33}, "threshold_shift_V": -1.16, "largest_force_left_eV_per_angstrom": 0.083, "dopants": {"Sn": {"effective_coordination_number": 5.1, "oxygen_bond_angstrom": 2.037, "share_of_its_oxygens_on_Si": 0.48, "share_of_its_oxygens_on_Hf": 0.48}, "Sr": {"effective_coordination_number": 5.65, "oxygen_bond_angstrom": 2.579, "share_of_its_oxygens_on_Si": 0.46, "share_of_its_oxygens_on_Hf": 0.62}}, "Si_O_Si_bridges": 40, "oxygens_on_one_Si": 16, "O_O_bonds": 0}, "structure_from_the_learned_potentials": {"cell_angstrom": [10.5, 10.5, 29.0], "elements": "O O Si O O O O Si Si O O Si O O O Si O O Si Si Si O O Si O O O Si O O Si Si O O O O O Si Si O O O Si Si O O Si O O Si O O O O O O O O O Si O Si Si O O O O Si Si O O Si Hf O O O Hf Hf O O O Hf O Hf O Hf Hf O O Hf Hf O O O O Hf O O O O Hf Hf O Hf Hf O O O O O O O O O Hf Hf Hf Hf O O O O O Hf O O Hf O O O O Hf O O O Hf Hf O O O Hf O O O Sr O Sn O Sn O O Sn O Sr O O O O O Sn Sn O O Sn O O", "tags": "1000101110101100011011011111001100111011010100010001010111100101000010001122121211112122222221222112121221121122111212221221111111121222112212211111111111111111111111", "positions_angstrom": [[9.999, 1.844, 11.041], [0.514, 7.755, 7.871], [7.578, 5.099, 5.91], [5.448, 2.96, 7.264], [7.453, 9.566, 16.36], [6.96, 9.418, 5.692], [7.149, 4.395, 13.858], [9.652, 0.46, 10.102], [2.669, 0.502, 9.309], [1.35, 4.02, 5.325], [6.427, 9.517, 13.836], [0.034, 3.964, 6.31], [1.573, 3.736, 11.129], [4.641, 0.967, 12.198], [3.249, 5.728, 5.556], [6.077, 6.374, 8.163], [7.47, 6.648, 5.336], [9.861, 6.243, 9.666], [1.104, 2.167, 11.149], [3.808, 7.034, 6.32], [4.963, 5.073, 10.503], [3.603, 5.527, 11.282], [5.039, 7.69, 5.491], [0.604, 1.573, 15.64], [6.821, 2.137, 16.045], [5.66, 9.856, 10.336], [8.104, 10.487, 10.401], [7.244, 5.308, 12.527], [6.71, 7.757, 7.596], [0.316, 5.029, 7.501], [6.73, 0.414, 9.659], [4.471, 10.043, 11.399], [4.504, 6.445, 7.694], [2.979, 3.756, 7.397], [1.562, 1.593, 9.696], [3.076, 10.188, 10.654], [8.761, 5.227, 11.902], [4.164, 3.02, 8.221], [9.828, 6.34, 11.291], [1.632, 2.564, 14.728], [4.05, 3.232, 5.073], [1.903, 5.859, 9.363], [5.555, 2.891, 5.658], [4.822, 9.191, 14.054], [9.461, 0.794, 8.504], [3.743, 1.508, 8.629], [9.966, 0.881, 6.974], [6.699, 6.815, 12.528], [0.534, 10.145, 6.662], [2.902, 4.169, 5.805], [2.411, 9.718, 8.401], [5.892, 6.169, 9.755], [6.595, 4.036, 5.145], [1.832, 1.406, 12.419], [0.008, 2.388, 6.698], [0.192, 9.858, 10.516], [9.419, 7.753, 11.951], [4.692, 7.869, 14.961], [0.913, 6.125, 11.771], [0.559, 6.25, 8.512], [9.084, 4.483, 5.744], [3.677, 7.172, 16.067], [1.488, 8.949, 7.315], [4.489, 3.868, 9.563], [8.576, 0.774, 6.164], [6.12, 1.372, 5.482], [6.996, 5.216, 7.445], [7.029, 0.372, 6.418], [2.016, 5.281, 10.884], [2.605, 8.134, 6.429], [6.599, 0.377, 8.043], [6.583, 7.89, 5.972], [1.703, 1.786, 18.75], [8.128, 9.369, 20.149], [6.452, 5.593, 23.919], [1.533, 0.345, 22.113], [4.083, 4.094, 19.782], [2.644, 9.092, 22.395], [9.068, 9.741, 13.863], [9.31, 3.843, 21.915], [5.803, 3.51, 18.891], [0.429, 6.316, 17.824], [8.297, 0.549, 18.166], [9.395, 3.879, 19.852], [4.009, 2.095, 23.883], [1.531, 9.27, 17.301], [0.057, 0.342, 23.5], [4.063, 0.346, 21.919], [9.258, 2.094, 23.874], [2.647, 2.095, 22.404], [7.894, 5.592, 22.391], [9.256, 5.598, 23.87], [6.453, 9.088, 23.92], [10.231, 8.283, 17.15], [1.2, 2.093, 23.927], [5.308, 0.339, 23.504], [4.06, 3.842, 21.92], [8.398, 3.659, 18.077], [6.502, 4.93, 16.503], [6.779, 3.84, 22.112], [3.711, 7.366, 19.549], [5.307, 7.34, 23.498], [3.68, 5.53, 15.736], [5.308, 3.841, 23.505], [7.895, 2.092, 22.397], [4.193, 7.485, 17.557], [2.86, 5.616, 20.289], [1.53, 3.843, 22.114], [5.188, 5.843, 19.423], [1.816, 7.594, 18.55], [9.307, 7.342, 21.908], [6.78, 0.341, 22.11], [7.039, 7.514, 17.99], [2.931, 0.216, 18.14], [7.051, 2.147, 18.13], [0.055, 3.843, 23.503], [7.89, 0.554, 14.866], [2.644, 5.594, 22.397], [1.199, 5.595, 23.921], [9.311, 0.346, 21.912], [5.264, 8.877, 19.678], [4.058, 7.34, 21.913], [6.452, 2.089, 23.924], [4.125, 0.078, 19.818], [8.085, 2.094, 20.226], [0.189, 2.21, 19.965], [9.415, 0.482, 19.824], [4.771, 3.142, 13.416], [0.332, 5.036, 19.255], [0.506, 0.02, 18.679], [7.987, 5.334, 20.184], [0.055, 7.342, 23.495], [5.72, 0.673, 18.676], [1.526, 7.343, 22.103], [4.01, 9.09, 23.87], [7.894, 9.091, 22.389], [6.937, 5.454, 18.446], [0.859, 2.424, 17.019], [6.778, 7.342, 22.102], [1.201, 9.089, 23.92], [6.884, 9.436, 18.602], [9.259, 9.093, 23.865], [4.008, 5.595, 23.875], [1.129, 0.066, 15.69], [0.822, 9.387, 12.659], [7.357, 1.639, 13.326], [3.336, 1.712, 13.855], [9.551, 1.721, 15.234], [5.677, 3.716, 15.235], [3.165, 2.034, 20.217], [6.401, 1.931, 10.174], [7.945, 8.209, 13.253], [3.968, 10.469, 14.622], [8.972, 4.314, 15.657], [8.466, 6.961, 14.722], [6.148, 4.441, 11.528], [2.838, 3.604, 18.222], [8.945, 6.043, 17.384], [2.844, 9.121, 20.332], [2.446, 3.978, 16.277], [6.118, 2.351, 12.064], [0.859, 5.136, 16.275], [3.958, 2.738, 15.736], [8.404, 7.794, 16.49], [4.255, 8.894, 12.524], [2.253, 7.941, 15.888]]}, "structure_after_r2SCAN": {"cell_angstrom": [10.5, 10.5, 29.0], "elements": "O O Si O O O O Si Si O O Si O O O Si O O Si Si Si O O Si O O O Si O O Si Si O O O O O Si Si O O O Si Si O O Si O O Si O O O O O O O O O Si O Si Si O O O O Si Si O O Si Hf O O O Hf Hf O O O Hf O Hf O Hf Hf O O Hf Hf O O O O Hf O O O O Hf Hf O Hf Hf O O O O O O O O O Hf Hf Hf Hf O O O O O Hf O O Hf O O O O Hf O O O Hf Hf O O O Hf O O O Sr O Sn O Sn O O Sn O Sr O O O O O Sn Sn O O Sn O O", "tags": "1000101110101100011011011111001100111011010100010001010111100101000010001122121211112122222221222112121221121122111212221221111111121222112212211111111111111111111111", "positions_angstrom": [[10.001, 1.899, 11.01], [0.514, 7.755, 7.871], [7.578, 5.099, 5.91], [5.448, 2.96, 7.264], [7.456, 9.863, 16.207], [6.96, 9.418, 5.692], [7.114, 4.634, 13.82], [9.66, 0.494, 10.116], [2.651, 0.514, 9.306], [1.35, 4.02, 5.325], [6.493, 9.747, 13.664], [0.034, 3.964, 6.31], [1.59, 3.768, 11.103], [4.599, 1.126, 12.096], [3.249, 5.728, 5.556], [6.077, 6.374, 8.163], [7.47, 6.648, 5.336], [9.872, 6.269, 9.658], [1.105, 2.204, 11.132], [3.808, 7.034, 6.32], [4.95, 5.123, 10.482], [3.6, 5.572, 11.267], [5.039, 7.69, 5.491], [0.672, 1.93, 15.397], [6.852, 2.415, 15.906], [5.658, 9.934, 10.343], [8.112, 10.512, 10.412], [7.243, 5.48, 12.463], [6.71, 7.757, 7.596], [0.316, 5.029, 7.501], [6.746, 0.46, 9.659], [4.461, 10.157, 11.389], [4.504, 6.445, 7.694], [2.979, 3.756, 7.397], [1.566, 1.633, 9.674], [3.062, 10.211, 10.645], [8.768, 5.335, 11.883], [4.164, 3.02, 8.221], [9.855, 6.42, 11.281], [1.661, 2.97, 14.492], [4.05, 3.232, 5.073], [1.91, 5.881, 9.349], [5.555, 2.891, 5.658], [4.922, 9.415, 14.03], [9.461, 0.794, 8.504], [3.743, 1.508, 8.629], [9.966, 0.881, 6.974], [6.743, 6.998, 12.386], [0.534, 10.145, 6.662], [2.902, 4.169, 5.805], [2.411, 9.718, 8.401], [5.875, 6.226, 9.745], [6.595, 4.036, 5.145], [1.84, 1.463, 12.406], [0.008, 2.388, 6.698], [0.226, 9.926, 10.546], [9.49, 7.855, 11.907], [4.885, 8.108, 14.958], [0.924, 6.153, 11.761], [0.559, 6.25, 8.512], [9.084, 4.483, 5.744], [3.733, 7.381, 15.895], [1.488, 8.949, 7.315], [4.496, 3.891, 9.557], [8.576, 0.774, 6.164], [6.12, 1.372, 5.482], [6.996, 5.216, 7.445], [7.029, 0.372, 6.418], [2.017, 5.312, 10.875], [2.605, 8.134, 6.429], [6.599, 0.377, 8.043], [6.583, 7.89, 5.972], [1.733, 2.115, 18.557], [8.149, 9.695, 19.969], [6.467, 5.919, 23.751], [1.548, 0.671, 21.945], [4.092, 4.419, 19.643], [2.659, 9.418, 22.226], [9.113, 9.945, 13.767], [9.325, 4.17, 21.746], [5.8, 3.845, 18.723], [0.438, 6.663, 17.712], [8.327, 0.874, 17.978], [9.42, 4.21, 19.693], [4.025, 2.421, 23.715], [1.56, 9.605, 17.088], [0.072, 0.668, 23.332], [4.078, 0.672, 21.751], [9.273, 2.421, 23.706], [2.662, 2.421, 22.235], [7.909, 5.918, 22.223], [9.272, 5.924, 23.702], [6.468, 9.414, 23.751], [10.275, 8.62, 16.855], [1.216, 2.419, 23.759], [5.323, 0.665, 23.336], [4.075, 4.168, 21.751], [8.422, 3.988, 17.922], [6.47, 5.229, 16.391], [6.794, 4.166, 21.944], [3.726, 7.664, 19.414], [5.322, 7.666, 23.329], [3.664, 5.775, 15.398], [5.323, 4.167, 23.336], [7.911, 2.418, 22.228], [4.173, 7.429, 17.432], [2.85, 5.937, 20.107], [1.545, 4.169, 21.945], [5.241, 6.151, 19.43], [1.828, 8.001, 18.342], [9.322, 7.668, 21.74], [6.795, 0.667, 21.941], [7.01, 7.836, 17.818], [2.954, 0.533, 17.959], [7.073, 2.475, 18.018], [0.07, 4.169, 23.334], [7.966, 0.827, 14.75], [2.659, 5.921, 22.229], [1.214, 5.921, 23.753], [9.326, 0.673, 21.744], [5.243, 9.183, 19.422], [4.073, 7.666, 21.745], [6.468, 2.415, 23.755], [4.13, 0.395, 19.654], [8.1, 2.41, 20.043], [0.204, 2.532, 19.752], [9.44, 0.806, 19.64], [4.781, 3.276, 13.341], [0.352, 5.386, 19.133], [0.512, 0.363, 18.435], [8.015, 5.658, 20.023], [0.07, 7.668, 23.326], [5.756, 1.004, 18.574], [1.542, 7.669, 21.934], [4.025, 9.417, 23.701], [7.909, 9.418, 22.221], [6.91, 5.788, 18.334], [0.933, 2.751, 16.792], [6.793, 7.668, 21.934], [1.217, 9.416, 23.751], [6.904, 9.764, 18.435], [9.274, 9.419, 23.696], [4.023, 5.921, 23.706], [1.286, 0.447, 15.382], [0.895, 9.503, 12.75], [7.44, 1.849, 13.175], [3.342, 1.889, 13.835], [9.607, 2.017, 15.045], [5.659, 3.963, 15.159], [3.164, 2.351, 20.037], [6.447, 1.996, 10.115], [7.977, 8.424, 13.11], [4.152, 10.733, 14.613], [8.97, 4.638, 15.558], [8.453, 7.211, 14.611], [6.164, 4.548, 11.486], [2.846, 3.95, 18.059], [8.963, 6.391, 17.275], [2.862, 9.44, 20.165], [2.45, 4.297, 16.114], [6.099, 2.471, 11.985], [0.893, 5.501, 16.171], [3.945, 2.981, 15.672], [8.403, 8.098, 16.349], [4.244, 9.065, 12.563], [2.399, 8.297, 15.674]]}, "run_times": ["melt and quench of 2 cells with the learned potential PET-MAD, 64 runs (166 atoms): 2,169 to 5,450 s each on 4 vCPUs (AMD EPYC, Intel Xeon).", "r²SCAN relaxation, 127 runs (166 atoms): 110 to 1,096 s each on 16 vCPUs (AMD EPYC, Intel Xeon).", "HSE06 single point, 4 runs (166 atoms): 696 to 1,161 s each on 16 vCPUs (Intel Xeon)."]}